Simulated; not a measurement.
{"formula": "KAgMgCl4", "space_group": "P2_1/m", "property": "band gap", "method": {"name": "HSE06, without phonons or spin–orbit coupling, but for the values that name the coupling", "program": "dft"}, "notes": ["Coordinates of k are in the reciprocal axes of the conventional cell."], "structure": {"cell": {"a": 6.488, "b": 6.881, "c": 8.281, "beta": 105.14}, "sites": [["K", "2e", 0.2342, 0.25, 0.0521], ["Ag", "2e", 0.2127, 0.25, 0.5554], ["Mg", "2e", 0.7644, 0.25, 0.6672], ["Cl", "2e", 0.5194, 0.25, 0.4086], ["Cl", "2e", 0.5972, 0.25, 0.8809], ["Cl", "4f", 0.0175, -0.002, 0.7209]], "relaxed_in": "r²SCAN+rVV10", "starting_structure": "a calculated one from the Alexandria database"}, "values": {"band_gap_eV": 4.76, "gap_type": "indirect", "valence_top_at": "zone-boundary point k = (0, 0, 0.5)", "conduction_bottom_at": "Γ", "least_direct_gap_eV": 4.8, "least_direct_gap_at": "Γ", "band_gap_with_spin_orbit_eV": 4.72}, "ground_state": {"method": "r²SCAN+rVV10", "program": "dft", "energy_above_hull_meV_per_atom": 88, "band_gap_eV": 3.79, "magnetic_order": "none"}, "notes_on_the_results": {"notes": ["The gap with spin–orbit coupling is HSE06's, less the 0.04 eV that the coupling takes from the gap in r²SCAN on this structure."], "on_the_method": {"known_error": "In our tests on ten ionic halides to which it gave 4 to 6 eV, HSE06 was 1.1 to 2.6 eV narrower than the measured band gap."}}, "run_times": {"this_property": ["HSE06 single point with band energies (14 atoms, 18 k-points, bands at 7 k-points): 17 s on 16 vCPUs (Intel Xeon).", "r²SCAN single point (14 atoms, 30 k-points): 11 s on 4 vCPUs (Intel Xeon).", "r²SCAN single point (14 atoms, 120 k-points): 10 s on 16 vCPUs (Intel Xeon).", "r²SCAN single point with band energies, 2 runs (14 atoms, 30 k-points): 7 s (bands at 36 k-points) and 10 s (bands at 85 k-points) on 16 vCPUs (Intel Xeon).", "r²SCAN+SOC single point with band energies (14 atoms, 30 k-points, with a search for the band edges over many further k-points): 30 s on 16 vCPUs (Intel Xeon).", "Together these used 20 vCPU-minutes.", "Of these, the runs added for a study of the band edges with spin–orbit coupling (methods run: r²SCAN, r²SCAN+SOC) used 16 vCPU-minutes.", "A calculation may also rest on runs that weren't added for it."]}}